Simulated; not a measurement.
{"formula": "WB2", "space_group": "P6_3/mmc", "property": "relaxed structure and ground state", "method": {"name": "BLYP", "program": "dft", "in_general": "The crystal is relaxed with density functional theory in a plane-wave PAW code, using BLYP, a GGA functional, with spin. DFT starts from a learned potential's guess (PET-MAD or PET-OMat) where that lies near the starting structure, and from the starting structure too where the guess goes far. A few collinear magnetic orders are tried wherever a moment survives, and the relaxation keeps the starting symmetry unless such an order lowers it. All this is at 0 K, for perfectly ordered crystals, without zero-point energy, spin–orbit coupling, a Hubbard U or long-range dispersion forces.", "caveats": ["This compound was long called W₂B₅, but is now known to be W₂B₄."]}, "structure": {"cell": {"a": 3.038, "c": 14.277}, "sites": [["W", "4f", "1/3", "2/3", 0.6336], ["B", "2b", 0, 0, 0.25], ["B", "2c", "1/3", "2/3", 0.25], ["B", "4f", "1/3", "2/3", 0.0221]], "relaxed_in": "BLYP", "starting_structure": "a calculated one from the Materials Project", "before_relaxation": {"space_group": "P6_3/mmc", "cell": {"a": 3.015, "c": 13.957}, "sites": [["W", "4f", "1/3", "2/3", 0.6356], ["B", "2b", 0, 0, 0.25], ["B", "2c", "1/3", "2/3", 0.25], ["B", "4f", "1/3", "2/3", 0.0233]]}}, "values": {"volume_Å3_per_atom": 9.51, "density_g_per_cm3": 11.96, "formation_energy_eV_per_atom": -0.226, "band_gap_eV": 0.0, "magnetic_order": "none"}, "measured": ["Measured at an unlisted temperature: a = 2.983 Å and c = 13.879 Å (Arkiv foer Kemi 30, 115, 1969; COD 1510852). The relaxed volume is 6.7% larger. In the measured cell, the relaxed fractional coordinates put every atom within 0.06 Å of its measured place."], "notes_on_the_results": {"notes": ["Relaxed WB₂: space group P6_3/mmc, 12 atoms in the primitive cell, 9.51 Å³ per atom, 11.96 g/cm³", "Neighbours: W has 10 B (1 at 2.22, 3 at 2.37 and 6 at 2.42 Å) and 7 W (6 at 3.04 and 1 at 3.32 Å). B1 has 3 B at 1.75 Å and 6 W at 2.42 Å. B2 has 3 B at 1.75 Å and 6 W at 2.42 Å. B3 has 3 B at 1.86 Å and 4 W (1 at 2.22 and 3 at 2.37 Å).", "Formation energy: −0.226 eV per atom, from bcc W (space group Im-3m) and α-rhombohedral B (space group R-3m).", "Magnetism: no moments. No lower state came from starting with parallel spins.", "Band gap (BLYP): none, so it is a metal. The density of states at the Fermi level, averaged over about 0.1 eV, is 0.29 per eV per atom."]}, "run_times": {"this_calculation": ["The learned potential PET-MAD, first guess at the structure, which DFT may not use (12 atoms): 14 s on 4 vCPUs (Intel Xeon).", "BLYP single point, 5 runs (12 atoms): from 3 s (432 k-points, light settings) to 6 s (1,024 k-points) on 4 vCPUs (AMD EPYC), summing to 22 s.", "BLYP relaxation (12 atoms, 432 k-points, 7 steps): 6 s on 4 vCPUs (AMD EPYC).", "BLYP relaxation (12 atoms, 1,024 k-points, 5 steps): 8 s on 16 vCPUs (Intel Xeon).", "BLYP single point with band energies (12 atoms, 507 k-points, bands at 174 k-points): 8 s on 4 vCPUs (AMD EPYC).", "Together these used 5.5 vCPU-minutes."]}}